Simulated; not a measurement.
{"formula": "Mg3Rh2CuIn3", "space_group": "P-62m", "property": "optical response and colour of a metal", "method": {"name": "r²SCAN", "program": "dft", "known_error": "In our tests on 21 metals, its reflectance near 633 nm missed the measured one by 4 percentage points in the median, but by 19 to 28 in copper, TiN and AuAl₂, and in an earlier test by 38 in VN."}, "notes": ["The spectrum is that of independent particles, without local fields or spin–orbit coupling. The free electrons' damping isn't calculated, but taken as 0.1 eV. The transitions between bands are smeared by 0.1 eV, and their lifetimes, which would smooth peaks and dips, are left out.", "A reflectance is a flat surface's at normal incidence, and the colour is that of its mirror reflection in daylight. They and ε are means over polarisations. The film is free-standing and has that mean ε, and the sunlight is AM1.5G. The sphere is far smaller than the wavelength, and a value for a range is a mean over photon energy.", "The lowest plasmon is taken as the first energy at which ε₁ rises through zero with an ε₂ under 2, or under 5 if that zero is sharp. The strongest peak of energy loss can lie far higher. Over 8 eV ε₁ often grazes zero, so the plasmon can be many eV wide, and another zero could have counted. Its energy hasn't been tested against measurement."], "structure": {"cell": {"a": 7.623, "c": 3.18}, "sites": [["Mg", "3f", 0.3872, 0, 0], ["Rh", "2d", "1/3", "2/3", 0.5], ["Cu", "1a", 0, 0, 0], ["In", "3g", 0.714, 0, 0.5]], "relaxed_in": "r²SCAN", "starting_structure": "a calculated one from the Alexandria database"}, "values": {"unscreened_plasma_energy_of_free_electrons_eV": 5.0, "least_unscreened_plasma_energy_over_polarisations_eV": 4.67, "polarisation_of_plasmon_and_onset": "none, as they are those of the mean ε", "lowest_plasmon_eV": 12.79, "interband_onset_eV": null, "reflectance_percent": {"450 nm": 52, "550 nm": 64, "633 nm": 70, "650 nm": 71}, "permittivity_at_633_nm": {"ε1": -12, "ε2": 14}, "interband_ε2": {"0.5 eV": 121, "0.75 eV": 60, "1 eV": 41, "1.25 eV": 32, "1.5 eV": 25, "2 eV": 14, "3 eV": 11, "5 eV": 4.9}, "plasmonic_quality_−ε1/ε2_at_633_nm": 0.82, "colour_CIELAB": {"L*": 84, "a*": 1, "b*": 10, "C*": 10}, "sunlight_absorbed_by_an_opaque_piece_percent": 30, "daylight_through_a_10_nm_film_percent": 29, "width_of_hyperbolic_range_eV": 0.0, "absorption_of_a_small_sphere_in_water_um2_per_um3": {"400 to 700 nm": 20, "700 to 1350 nm": 3.4}, "mean_interband_ε2_from_800_to_2500_nm": 49}, "ground_state": {"method": "r²SCAN", "program": "dft", "energy_above_hull_meV_per_atom": 77, "magnetic_order": "none"}, "notes_on_the_results": {"notes": ["The free electrons' plasma energy is 5.00 eV (5.2 across c and 4.7 along c). With the transitions between bands, the lowest plasmon lies at 12.79 eV, where the mean ε₁ rises through zero and ε₂, with the free electrons' part, is 0.85.", "The mean ε₂ of the transitions between bands is already over 1 at 0.3 eV, the lowest energy that is looked at, so no onset is given. A clear window, in which it stays under 1 just above the plasmon, is looked for only where the plasmon lies under 5 eV.", "At 633 nm, by axis, ε is −15 + 11i across c and −4.5 + 20i along c. Depending on the polarisation, it reflects 76% across c and 58% along c, a contrast of 18 points.", "The absorption of a small sphere of it in water has no strong, clear peak between 0.5 and 5 eV, but rises to 107 μm² per μm³ by 5 eV. The sphere's plasmon needs ε₁ near −3.5 and a small ε₂."]}, "run_times": {"this_property": ["r²SCAN single point with independent-particle optics (9 atoms, 504 k-points, 121 bands, k·p interpolation between the k-points): 1.9 min on 4 vCPUs (AMD EPYC)."]}}